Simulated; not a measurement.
{"formula": "Na2SnF6", "space_group": "P4_2/mnm", "property": "Mössbauer parameters", "of": {"nucleus": "119Sn"}, "method": {"name": "r²SCAN", "program": "dft", "known_error": "In our tests its isomer shifts missed 27 measured ones by 0.12 mm/s on average, and its splittings were typically a quarter off, and too large for tin(II)."}, "notes": ["The parameters are for atoms at rest. Velocities are for the γ ray of 23.87 keV. The splitting has the sign of eQVzz, for the excited level's tabulated quadrupole moment Q of −132 mb (Stone, IAEA, INDC(NDS)-0833, 2021).", "The isomer shift is against CaSnO₃ or SnO₂, from the density at the nucleus by a straight line that is fitted to the measured shifts of 27 sites. How well it ranks similar crystals hasn't been tested.", "Spin–orbit coupling is left out, which can move the gradients at and beside Sn. In our tests it moved some heavy elements' by next to nothing, and Bi's in Bi₂Se₃ by over half.", "Where the asymmetry is near 1, the signs and Vzz's axis say little.", "The remaining notes are on the crystal's structure and ground state.", "The gap of a halide in r²SCAN is typically 25 to 35% too narrow, by our tests."], "values": {"sites": {"Sn": {"isomer_shift_mm_per_s": -0.3, "quadrupole_splitting_mm_per_s": 0.3, "Vzz_1e21_V_per_m2": 3.15, "asymmetry": 0.99}}}, "structure": {"cell": {"a": 5.043, "c": 10.069}, "sites": [["Na", "4e", 0, 0, 0.3363], ["Sn", "2a", 0, 0, 0], ["F", "4f", 0.2772, 0.2772, 0], ["F", "8j", 0.3135, 0.3135, 0.3549]], "relaxed_in": "r²SCAN", "starting_structure": "a calculated one from the Materials Project"}, "ground_state": {"method": "r²SCAN", "program": "dft", "energy_above_hull_meV_per_atom": 0, "magnetic_order": "none"}, "notes_on_the_results": {"notes": ["At Sn the asymmetry is so near 1 that the quadrupole splitting and Vzz have no sign.", "By Löwdin's projections, Sn's valence shell holds 0.71 s and 1.21 p electrons, of which the p orbital along the axis of Vzz holds 0.42 electrons, and the two across it 0.40 each on average. These counts move charge from anions to cations, so they compare only between sites with like neighbours, and to about 0.03 electron. In our tests an imbalance of under 0.2 electron followed the gradient poorly. In a few test crystals an s electron was worth about +3.6 mm/s of shift, and a p electron −0.4."]}, "run_times": {"this_property": ["r²SCAN single point with electric field gradients (18 atoms, 144 k-points): 10 s on 4 vCPUs (AMD EPYC).", "r²SCAN single point (18 atoms, 144 k-points): 20 s on 4 vCPUs (AMD EPYC).", "Together these used 2.0 vCPU-minutes."]}}